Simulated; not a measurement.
{"formula": "YScAsSe", "space_group": "R3m", "property": "electric field gradients and quadrupole couplings", "method": {"name": "r²SCAN", "program": "dft", "known_error": "In our tests on 74 crystals, 83 quadrupole couplings of various elements lay typically 10% from the measured ones, and within 25% four times in five, though small ones can be far off."}, "notes": ["The gradients are for atoms at rest. Vzz is the tensor's principal value of largest size. A coupling is the size of eQVzz/h, for the isotope's tabulated quadrupole moment Q (Stone, IAEA, INDC(NDS)-0833, 2021)."], "caution": "Some of these results are doubtful; see the notes after them.", "values": {"sites": {"Y": {"Vzz_1e21_V_per_m2": -2.12, "asymmetry": 0.0}, "Sc": {"Vzz_1e21_V_per_m2": 0.15, "asymmetry": 0.0, "isotope": "45Sc", "quadrupole_coupling_size_MHz": 0.782, "highest_NQR_line_MHz": 0.168}, "As": {"Vzz_1e21_V_per_m2": 0.66, "asymmetry": 0.0, "Vzz_axis": "along c", "isotope": "75As", "quadrupole_coupling_size_MHz": 4.93, "highest_NQR_line_MHz": 2.47}, "Se": {"Vzz_1e21_V_per_m2": 0.55, "asymmetry": 0.0}}}, "structure": {"cell": {"a": 3.916, "c": 20.497}, "sites": [["Y", "3a", 0, 0, 0], ["Sc", "3a", 0, 0, 0.1803], ["As", "3a", 0, 0, 0.5826], ["Se", "3a", 0, 0, 0.7617]], "relaxed_in": "r²SCAN", "starting_structure": "a calculated one from the Alexandria database"}, "ground_state": {"method": "r²SCAN", "program": "dft", "energy_above_hull_meV_per_atom": 84, "magnetic_order": "none"}, "notes_on_the_results": {"notes": ["By Löwdin's projections, As's p orbital along the axis of Vzz holds 1.36 electrons, and the two across it 1.37 each on average. These counts move charge from anions to cations, so they compare only between sites with like neighbours, and to about 0.03 electron. In our tests an imbalance of under 0.2 electron followed the gradient poorly.", "At Y, Sc and Se, a coarser mesh of k-points may change the gradient by up to a quarter, or by 0.04 × 10²¹ V/m² where it is small."]}, "run_times": {"this_property": ["r²SCAN single point with electric field gradients (4 atoms, 13,500 k-points): 76 s on 16 vCPUs (Intel Xeon).", "r²SCAN single point with electric field gradients (4 atoms, 4,624 k-points): 1.8 min on 4 vCPUs (Intel Xeon).", "r²SCAN single point (4 atoms, 2,916 k-points): 63 s on 4 vCPUs (Intel Xeon).", "Together these used 32 vCPU-minutes."]}}